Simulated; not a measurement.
{"formula": "Ru2CrSn", "space_group": "Fm-3m", "property": "vacancy", "of": {"defect": "Sn vacancy", "ends_as": "Ru on Sn's site beside a vacancy of Ru", "charge": 0}, "method": {"name": "r²SCAN supercell, relaxed in a fixed cell", "program": "dft", "known_error": "In 25 pure metals the vacancy's energy was 0.3 eV from the measured one on average and up to 1.1 eV off; no alloy or metallic compound was checked, and of magnetic compounds only two oxides, whose O vacancies were 0.3 and 0.9 eV too high."}, "notes": ["It is in an antiferromagnetic supercell of 80 atoms that repeats every 11.6 Å.", "In the compound the chemical potential of Sn is at most its element's, and wherever it is lower, the vacancy costs less by as much.", "The values leave out spin–orbit coupling.", "The remaining notes are on the crystal's structure and ground state.", "r²SCAN can give a metal moments that are too large, or that the real one lacks, and can choose the wrong order."], "caution": "Some of these results are doubtful; see the notes after them.", "structure": {"cell": {"a": 6.189}, "sites": [["Ru", "8c", 0.25, 0.25, 0.25], ["Cr", "4a", 0, 0, 0], ["Sn", "4b", 0.5, 0.5, 0.5]], "relaxed_in": "r²SCAN", "starting_structure": "a calculated one from the Materials Cloud three-dimensional crystals database, as copied in the data set Massive Atomic Diversity"}, "values": {"formation_energy_with_its_atom_put_in_its_element_eV": 3.78, "the_same_with_no_atom_moved_eV": 5.04, "element_as": "grey Sn (space group Fd-3m)", "change_of_net_moment_muB": 2.4}, "ground_state": {"method": "r²SCAN", "program": "dft", "energy_above_hull_meV_per_atom": 0, "magnetic_order": "antiferromagnetic"}, "notes_on_the_results": {"notes": ["Relaxing moves the nearest atoms: 8 Ru by up to 2.41 Å inwards; 6 Cr by between 0.11 Å inwards and 0.01 Å outwards. One Ru atom moves into the empty site and leaves its own, so the defect is an antisite beside a vacancy of Ru. The distances that shorten by 0.4 Å or more, to under 3.6 Å, are 3 Ru–Ru from 3.09 to 2.56 Å, 3 Ru–Ru from 4.38 to 2.69 Å, 1 Ru–Ru from 5.36 to 2.76 Å and 3 Cr–Ru from 5.13 to 3.26 Å.", "The defect shifts the Fermi level of so small a cell, so the energy can lie 0.5 eV above a lone defect's.", "A learned potential (PET-OMat) gave DFT its first guess. It also pushed the atoms around this vacancy to look for other minima, and the lowest that it reached in that way led DFT to the form that counts. Such a search can miss a still lower one. Also relaxed: the same site from its first guess, 0.68 eV higher (its largest move is Ru's 0.11 Å). That comparison is only on the relaxation's coarser k-points.", "The remaining notes are on the crystal's structure and ground state.", "Spin–orbit coupling takes the ground state's density of states at the Fermi level from 0.04 to 0.43 per eV per atom."]}, "run_times": {"this_property": ["The learned potential PET-OMat, relaxations of a supercell with a vacancy (79 atoms, 1 defect position): 45 s on 16 vCPUs (AMD EPYC).", "r²SCAN relaxation in a fixed cell, 3 runs (3×3×3 k-mesh, spin-polarised): from 4.3 min (79 atoms, 4 steps) to 12 min (79 atoms, 6 steps) on 16 vCPUs (AMD EPYC), summing to 23 min.", "r²SCAN single point, 2 runs (spin-polarised): 37 s (16 atoms, 625 k-points) and 4.8 min (79 atoms, 3×3×3 k-mesh) on 16 vCPUs (AMD EPYC).", "r²SCAN single point (16 atoms, 135 k-points, spin-polarised): 35 s on 4 vCPUs (AMD EPYC).", "r²SCAN single point (79 atoms, 5×5×5 k-mesh, spin-polarised): 12 min on 32 vCPUs (Intel Xeon).", "Together these used 14 vCPU-hours.", "Its runs, timed or not, include those on the perfect crystal, but not any shared ones behind its element's energy."]}}